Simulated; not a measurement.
{"formula": "Mo2AsS2", "space_group": "P2_1/m", "property": "relaxed structure and formation energy", "method": {"name": "r²SCAN", "program": "dft", "known_error": "On compounds other than oxides and halides in our tests, it missed measured formation enthalpies by 0.06 eV per atom and volumes by 1.6% on average. Its competing phases and elements may have used any of our builds. Put on one zero, their energies agreed within 0.13 meV per atom in nine of ten, but about one magnetic run in fifty ended in another state."}, "notes": ["A learned potential took the relaxation's first steps, and DFT finished it. No distortion of lower symmetry was looked for, except any that an order of spins or orbitals brings, so the crystal may be unstable against one.", "The hull is built from a list of measured and predicted phases of these elements, in the same method. Most of those were relaxed by a learned potential and then loosely by DFT, which in a few left the potential's cell as it was.", "In our tests the cohesive energies of 22 transition metals missed by 0.4 eV per atom on average, and a compound carries its elements' errors in proportion.", "The states at the Fermi level are averaged over about 0.1 eV.", "A label such as Mo1 counts that element's sites, in the structure's order.", "Our list of phases has no other structure of this formula, so none was compared."], "values": {"formation_energy_eV_per_atom": -0.668, "energy_above_hull_meV_per_atom": 42, "cohesive_energy_eV_per_atom": 4.68, "band_gap_eV": 0.0, "states_at_fermi_level_per_eV_per_atom": 0.32, "unenhanced_sommerfeld_coefficient_mJ_per_K2_per_mol_of_atoms": 0.76, "density_g_per_cm3": 6.37, "volume_Å3_per_atom": 17.25, "magnetic_order": "none", "dimensions_of_bonding": 3, "is_polar": false, "nearest_neighbours_Å": {"Mo–S": 2.34, "Mo–As": 2.69}, "neighbours": {"Mo1": "4 S (1 at 2.34, 2 at 2.37 and 1 at 2.60 Å), 2 As at 2.70 Å and 4 Mo (2 at 2.78 and 2 at 3.20 Å) [MoS₄As₂ octahedron, uneven bonds, angles 73 to 108°]", "Mo2": "3 S (1 at 2.36 and 2 at 2.37 Å), 3 As (2 at 2.69 and 1 at 2.70 Å) and 4 Mo (2 at 2.80 and 2 at 3.20 Å) [MoS₃As₃ octahedron, angles 72 to 107°]", "As": "5 Mo (2 at 2.69 and 3 at 2.70 Å)", "S1": "4 Mo (1 at 2.36, 2 at 2.37 and 1 at 2.60 Å)", "S2": "3 Mo (1 at 2.34 and 2 at 2.37 Å)"}, "lowest_mixture_of_other_formulas": [{"formula": "MoS2", "space_group": "P6_3/mmc", "share_of_atoms": 0.6, "formation_energy_eV_per_atom": -0.977, "structure_is_from": "the Materials Project"}, {"formula": "Mo5As4", "space_group": "I4/m", "share_of_atoms": 0.257, "formation_energy_eV_per_atom": -0.315, "structure_is_from": "the Materials Project"}, {"formula": "Mo2As3", "space_group": "C2/m", "share_of_atoms": 0.143, "formation_energy_eV_per_atom": -0.299, "structure_is_from": "the Materials Project"}], "energy_above_that_mixture_meV_per_atom": 42}, "structure": {"cell": {"a": 6.323, "b": 3.201, "c": 8.761, "beta": 103.33}, "sites": [["Mo", "2e", 0.1084, 0.25, 0.1228], ["Mo", "2e", 0.3237, 0.25, 0.5139], ["As", "2e", 0.9857, 0.25, 0.6539], ["S", "2e", 0.4974, 0.25, 0.3021], ["S", "2e", 0.7337, 0.25, 0.0168]], "relaxed_in": "r²SCAN", "before_relaxation": {"source": "a calculated one from the Alexandria database", "space_group": "P2_1/m", "cell": {"a": 6.402, "b": 3.207, "c": 8.716, "beta": 103.7}, "sites": [["Mo", "2e", 0.1114, 0.25, 0.1271], ["Mo", "2e", 0.3217, 0.25, 0.5123], ["As", "2e", 0.9887, 0.25, 0.6519], ["S", "2e", 0.4984, 0.25, 0.3009], ["S", "2e", 0.7377, 0.25, 0.019]]}}, "notes_on_the_results": {"notes": ["Through its 2 As and 4 S, Mo1 shares a face with 1 Mo, edges with 4 Mo, and corners with 6 Mo (Mo–S/As–Mo 120 to 131°). Through its 3 As and 3 S, Mo2 shares a face with 1 Mo, edges with 6 Mo, and corners with 6 Mo (Mo–S/As–Mo 120 to 131°).", "The formation energy is relative to bcc Mo, black As (not its usual form) and orthorhombic S₈.", "The relaxed crystal is itself among the listed phases, one built by analogy with a form of Mo₂SbS₂.", "No lower state came from starting with parallel spins."]}, "run_times": {"relaxation_and_ground_state": ["The learned potential PET-MAD, first guess at the structure, which DFT may not use (10 atoms): 17 s on 4 vCPUs (Intel Xeon).", "r²SCAN single point, 2 runs (10 atoms): 9 s (60 k-points, spin-polarised) and 10 s (180 k-points, light settings) on 4 vCPUs (AMD EPYC).", "r²SCAN single point, 3 runs (10 atoms): from 7 s (180 k-points, spin-polarised, light settings) to 11 s (480 k-points) on 16 vCPUs (AMD EPYC), summing to 27 s.", "r²SCAN relaxation (10 atoms, 210 k-points, 7 steps): 14 s on 16 vCPUs (AMD EPYC).", "r²SCAN single point with band energies (10 atoms, 280 k-points, bands at 362 k-points): 12 s on 16 vCPUs (AMD EPYC).", "Together these used 17 vCPU-minutes."]}}